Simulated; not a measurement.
{"formula": "KLi2ScCl6", "space_group": "R3", "property": "spin–orbit splittings at the band edges", "method": {"name": "r²SCAN with spin–orbit coupling", "program": "dft", "known_error": "In our tests on 11 semiconductors with no atom heavier than tellurium, r²SCAN's split-off energies were typically 5% under the measured ones (in Carrier and Wei, arXiv:cond-mat/0403409), while its gaps are usually too narrow, and its spin splittings have had only one test against measurement (Sakano et al., arXiv:1205.3005)."}, "notes": ["The bands, and so the gap, were made self-consistent with spin–orbit coupling, with no atom moved.", "Coordinates of k are in the reciprocal axes of the conventional cell.", "The remaining notes are on the crystal's structure and ground state.", "The gap of a halide in r²SCAN is typically 25 to 35% too narrow, by our tests."], "values": {"r²SCAN_gap_without_the_coupling_eV": 4.49, "r²SCAN_gap_with_the_coupling_eV": 4.48, "valence_top_at": "near k = (0.33, −0.28, 0.19)", "conduction_bottom_at": "near k = (0.44, −0.06, 0.33)", "valence_spin_splitting_meV": 20, "conduction_spin_splitting_meV": 8, "conduction_spin_splitting_coefficient_α_eV_Å": "under 0.05"}, "structure": {"cell": {"a": 6.68, "c": 18.398}, "sites": [["K", "3a", 0, 0, 0], ["Li", "3a", 0, 0, 0.2056], ["Li", "3a", 0, 0, 0.717], ["Sc", "3a", 0, 0, 0.5209], ["Cl", "9b", 0.0063, 0.3486, 0.1179], ["Cl", "9b", 0.0888, 0.7406, 0.2742]], "relaxed_in": "r²SCAN", "starting_structure": "a calculated one from the Alexandria database"}, "ground_state": {"method": "r²SCAN", "program": "dft", "energy_above_hull_meV_per_atom": 36, "magnetic_order": "none"}, "notes_on_the_results": {"notes": ["Without the coupling, the conduction edge at the zone-boundary point k = (0.5, 0, 0.5) has three levels within 166 meV. With it, the second pair of levels there lies 38 meV higher than the first, and the third 168 meV higher. The closest fit to one threefold level has a split-off energy of 23 meV. That doesn't count as a value, since unrelated levels can fit so small an energy by chance.", "Without the coupling, the valence edge isn't a threefold level that lies clear of the other bands, so it gets no split-off energy.", "Spins at the valence edge: the band's two branches lie 20 meV apart. The edge is a valley away from the k-points at which time reversal makes them meet, so it has no linear coefficient. Of such points the band comes nearest to the edge at Γ, 26 meV lower, near which its branches part by 2αk, with α of 0.11 eV Å across [0 0 1] and next to nothing along it.", "Spins at the conduction edge: the band's two branches lie 8.3 meV apart. The edge lies 0.119 Å⁻¹ from the zone-boundary point k = (0.5, 0, 0.5), where time reversal makes them meet, and 1.7 meV lower than the band there. Near that point they have no splitting that is linear in k, or one with a coefficient under 0.05 eV Å. The fit gives about 0.043, which is too small to be resolved here."]}, "run_times": {"this_property": ["r²SCAN+SOC single point with band energies (10 atoms, 50 k-points, with a search for the band edges over many further k-points): 40 s on 16 vCPUs (Intel Xeon)."]}}